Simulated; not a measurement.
{"formula": "Ni3S2", "space_group": "R32", "property": "sound speeds, the Debye temperature, and rough estimates of the thermal conductivity", "method": {"name": "Christoffel's equation for sound, starting from the crystal as relaxed in RPBE", "program": "dft", "run_in": "RPBE", "by_quantity": ["Debye temperature, longitudinal speed of sound, transverse speed of sound: RPBE, from the elastic constants"], "in_general": "The elastic constants, from strained cells in the ground state's own method, give the speeds and the Debye temperature. Cahill's model gives the conductivity of a glass, and Slack's formula a rough one for the crystal, with no scattering calculated and the anharmonicity guessed from Poisson's ratio. In our test on 51 measured crystals, with r²SCAN's elastic constants, Slack's was typically off by a factor of 2.6, either way. The ground state's own program gives the stresses. Our own scripts fit the elastic constants to them, and apply the published formulas."}, "values": {"longitudinal_sound_speed_of_a_polycrystal_in_km/s": 5.62, "shear_sound_speed_of_a_polycrystal_in_km/s": 2.99, "Debye_mean_of_the_sound_speeds_in_km/s": 3.34, "highest_sound_speed_in_any_direction_in_km/s": 5.78, "lowest_sound_speed_in_any_direction_in_km/s": 2.77, "acoustic_impedance_of_a_polycrystal_in_MRayl": 32.3, "Debye_temperature_from_the_elastic_constants_in_K": 413, "least_lattice_thermal_conductivity_at_300_K_by_Cahill's_model_in_W/(m_K)": 0.98, "lattice_thermal_conductivity_at_300_K_by_Slack's_formula_in_W/(m_K)": null}, "structure": {"cell": {"a": 5.778, "c": 7.216}, "sites": [["Ni", "9d", 0.7437, 0, 0], ["S", "6c", 0, 0, 0.2432]], "relaxed_in": "RPBE", "starting_structure": "a measured one from the Crystallography Open Database"}, "notes_on_the_results": {"notes": ["Sound, from the elastic constants by the DFT code's RPBE: in a polycrystal 5.62 km/s lengthwise and 2.99 in shear, from a bulk modulus of 113 GPa, a shear modulus of 51.4 GPa and a density of 5.74 g/cm³. Its acoustic impedance is 32.3 MRayl.", "The three waves' speeds in km/s are 5.76, 3.01 and 2.77 along a; 5.77, 2.91 and 2.91 along c. Over all directions they range from 2.77 to 5.78.", "Debye temperature: 413 K, from a mean speed of 3.34 km/s, which is over the single crystal's directions and weights the slowest waves most.", "Cahill's model gives 0.98 W/(m K) at 300 K for the conductivity that its lattice would have as a glass, which is roughly the least that it could have.", "In RPBE it is a metal, whose electrons carry and scatter heat, so Slack's estimate is left out."]}, "run_times": {"this_calculation": ["RPBE relaxation in a fixed cell for the elastic constants, 4 runs (5 atoms, 17×17×17 k-mesh): from 2.0 min to 4.0 min (both of those: 4 steps) on 16 vCPUs (Intel Xeon), summing to 12 min."]}}